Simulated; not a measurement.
{"formula": "MgTi5Zn6", "space_group": "Immm", "property": "plasma frequency and Fermi velocity", "method": {"name": "r²SCAN", "program": "The DFT code and BoltzTraP2 26.3.1", "known_error": "In our tests on 28 metals, its plasma frequencies missed the measured ones by 13% in the median and were mostly too high, most of all in the magnets Fe and FeSn, at 1.7 and 2.6 times the measured."}, "notes": ["BoltzTraP2 interpolated the bands from 268 irreducible k-points. The sums over the Fermi surface are at 300 K, without spin–orbit coupling. The plasma frequency is Drude's, unscreened. All electrons are taken to have one mean free path λ, which isn't calculated. Correlations that make electrons heavier are left out.", "These are the figures of the magnetic order that is given, and can change much with that order.", "The remaining notes are on the crystal's structure and ground state.", "r²SCAN can give a metal moments that are too large, or that the real one lacks, and can choose the wrong order."], "caution": "The crystal's structure or ground state is in some doubt; see the notes after the results.", "structure": {"cell": {"a": 4.027, "b": 7.626, "c": 12.185}, "sites": [["Mg", "2a", 0, 0, 0], ["Ti", "2d", 0.5, 0, 0.5], ["Ti", "4i", 0, 0, 0.3367], ["Ti", "4j", 0.5, 0, 0.175], ["Zn", "4h", 0, 0.253, 0.5], ["Zn", "8l", 0, 0.248, 0.1671]], "relaxed_in": "r²SCAN", "starting_structure": "a calculated one from the Alexandria database"}, "values": {"plasma_frequency_eV": 2.97, "rms_fermi_velocity_1e5_m_per_s": 3.62, "resistivity_times_mean_free_path_1e-16_ohm_m2": 21.2, "lowest_plasma_frequency_eV": 1.79, "highest_plasma_frequency_eV": 4.17, "resistivity_times_mean_free_path_along_best_axis_1e-16_ohm_m2": 11.1, "resistivity_times_mean_free_path_along_worst_axis_1e-16_ohm_m2": 61.1}, "ground_state": {"method": "r²SCAN", "program": "dft", "energy_above_hull_meV_per_atom": 36, "magnetic_order": "antiferromagnetic"}, "notes_on_the_results": {"notes": ["The plasma frequency is 4.17 eV along a, 2.41 along b and 1.79 along c, with a root mean square of 2.97. On their own k-mesh, these sums have 0.40 states per eV and atom at the Fermi level.", "The resistivity times λ is 11.1 × 10⁻¹⁶ Ω m² along a, 28.6 along b and 61.1 along c, with a harmonic mean of 21.2.", "The remaining notes are on the crystal's structure and ground state.", "The crystal's relaxation moved far from the starting structure."]}, "run_times": {"this_property": ["r²SCAN single point with band energies, 5 runs (24 atoms, 240 k-points, spin-polarised): from 42 s (bands at 48 k-points) to 2.6 min (bands at 320 k-points) on 16 vCPUs (AMD EPYC), summing to 8.1 min.", "BoltzTraP2, band interpolation and Boltzmann transport, 3 runs (24 atoms): from 4 s (32 bands, 48 irreducible k-points) to 10 s (34 bands, 120 irreducible k-points) on 4 vCPUs (Intel Xeon), summing to 20 s.", "Together these used 2.2 vCPU-hours."]}}